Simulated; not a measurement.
{"formula": "HfZrO4", "space_group": "Cmmm", "property": "a dopant's or impurity's charge states, levels and formation energy", "of": {"defect": "interstitial Pt"}, "series": ["Guests between the atoms in HfZrO4 (Cmmm)", "Pt between the atoms in different crystals"], "results": {"r²SCAN": {"method": {"name": "r²SCAN supercell at one k-point, searched from several starting structures in PBEsol, corrected for its size, and set against HSE06's band edges, with the energies of the states that are stable or nearly so from a larger supercell of 144 atoms", "program": "VASP 6.6.1 for the supercells and the alignment of the band edges, and our DFT code for the host's permittivities, gap in HSE06 and competing phases, with our own scripts for the search, the relaxations and the size correction", "known_error": "As it's run here, against 10 measured levels of interstitials (all in Si or Ge), this method was 0.08 eV off on average, or 7% of the gap (18% at worst), where guessing mid-gap is 27% off. Any that it didn't find in the gap (2) count as at its edge. That passed our mark. As it's run here, against 33 measured levels of 4d and 5d metals on a site (21 in Si or Ge), this method was 0.18 eV off on average, or 14% of the gap (35% at worst), and mostly too high, where guessing mid-gap is 26% off. Any that it didn't find in the gap (5) count as at its edge. That passed our mark. The tests of the method as it's run here weren't blind: the calculation, and our rules for which values count, were refined after results on those cases had been seen, though nothing was fitted to them. Formation energies were checked only for 8 interstitial 3d metals in Si, and were 0.43 eV (16%) from measured ones on average, and mostly too low.", "formation_energies": "They are VASP's, all lowered by 0.14 eV, which is our DFT code's difference from it on single points at a charge of +2, each with its own elements. That is because VASP's PAW files here are lighter. At a charge of −2 the shifted energy still lies about 0.17 eV below our DFT code's."}, "values": {"host_band_gap_in_HSE06_eV": 5.3, "stable_charges": [4, 2, 0, -2, -4], "further_charges_may_be_stable": true, "transition_levels": [{"charges": "+4/+2", "above_valence_band_eV": 2.0, "below_conduction_band_eV": 3.3}, {"charges": "+2/0", "above_valence_band_eV": 2.77, "below_conduction_band_eV": 2.53}, {"charges": "0/-2", "above_valence_band_eV": 4.04, "below_conduction_band_eV": 1.26}, {"charges": "-2/-4", "above_valence_band_eV": 4.79, "below_conduction_band_eV": 0.51}], "formation_energy_with_fermi_level_at_valence_band_top_eV": {"+4": -5.04, "+3": -2.93, "+2": -1.05, "+1": 2.0, "0": 4.5, "-1": 9.11, "-2": 12.57, "-3": 17.43, "-4": 22.14}, "formation_energy_with_fermi_level_in_mid_gap_eV": 4.25, "growth_for_these_energies": {"favours_the_defect": "most", "chemical_potentials_from_elements_at_0_K_eV": {"Pt": 0.0}, "in_equilibrium_with": ["elemental Pt"]}, "capture_of_a_carrier": {"charge_before": 1, "captures": "electron", "zero_phonon_line_eV": 2.81, "relaxation_energy_eV": 1.51, "mean_phonon_energy_meV": 53, "huang_rhys_factor": 28.2, "classical_barrier_to_nonradiative_capture_eV": 0.28, "emission_peak_if_radiative_eV": 1.3, "emission_width_at_300_K_eV": 0.76}}, "bader_charges": {"method": "Bader's partition of r²SCAN's density in our DFT code, on VASP's structures and spins, in units of e. They are usually much smaller than formal charges.", "by_the_cell's_charge": {"+4": {"guest": 1.46, "nearest_neighbours": [{"element": "O", "count": 6, "mean_charge": -1.2, "in_the_perfect_crystal": -1.36}]}, "+2": {"guest": 0.71, "nearest_neighbours": [{"element": "O", "count": 4, "mean_charge": -1.24, "in_the_perfect_crystal": -1.37}]}, "0": {"guest": -0.15, "nearest_neighbours": [{"element": "O", "count": 2, "mean_charge": -1.23, "in_the_perfect_crystal": -1.36}]}, "−2": {"guest": -0.89, "nearest_neighbours": [{"element": "Hf", "count": 2, "mean_charge": 2.59, "in_the_perfect_crystal": 2.75}, {"element": "Zr", "count": 1, "mean_charge": 2.51, "in_the_perfect_crystal": 2.72}, {"element": "O", "count": 4, "mean_charge": -1.32, "in_the_perfect_crystal": -1.37}]}, "−4": {"guest": -1.4, "nearest_neighbours": [{"element": "Hf", "count": 2, "mean_charge": 2.53, "in_the_perfect_crystal": 2.75}, {"element": "Zr", "count": 2, "mean_charge": 2.39, "in_the_perfect_crystal": 2.72}, {"element": "O", "count": 2, "mean_charge": -1.31, "in_the_perfect_crystal": -1.37}]}}}, "second_code": {"method": "Our DFT code repeated the stable states in r²SCAN as single points on VASP's structures and spins, with its own PAW files and its own energies of the elements. It then searched each for a lower electronic state, with the spin free and the atoms held. The structures, the band edges, any change in a larger supercell and any hydrogen-like estimate are taken from the first calculation, so those aren't checked.", "levels_above_valence_band": {"(+4/+2)": {"VASP_eV": 2.0, "dft_eV": 2.06, "difference_as_percent_of_the_gap": 1.2}, "(+2/0)": {"VASP_eV": 2.77, "dft_eV": 2.82, "difference_as_percent_of_the_gap": 1.0}, "(0/−2)": {"VASP_eV": 4.04, "dft_eV": 4.07, "difference_as_percent_of_the_gap": 0.6}, "(−2/−4)": {"VASP_eV": 4.79, "dft_eV": 4.79, "difference_as_percent_of_the_gap": 0.0}}, "formation_energy_from_the_elements_in_mid_gap": {"VASP_eV": 4.39, "dft_eV": 4.25, "difference_as_percent": -3.3}, "search_by_charge": {"+4": "It found no state more than 0.05 eV lower.", "+2": "It found no state more than 0.05 eV lower.", "0": "It found no state more than 0.05 eV lower.", "−2": "It found no state more than 0.05 eV lower.", "−4": "It found no state more than 0.05 eV lower."}}, "g0w0": {"method": "Our DFT code ran G₀W₀ from r²SCAN, without spin–orbit coupling, on the host's own cell, with a k-mesh of 5×3×3, and on the defect's closed shells, with the supercell's 72 sites and one k-point. A closed shell's quasiparticle gives the level with the atoms held, and our own code corrects that for the cell's size, taking its charge as a point. VASP's energy of the relaxation that follows is added where an electron leaves, and subtracted where one arrives. A level that takes several electrons at once is the mean of its steps. These levels weren't converged in the cell's size or checked against measurements, and a d or f level can depend strongly on the functional from which G₀W₀ starts.", "host's_gap_eV": 5.73, "levels": {"(+4/+2)": {"r²SCAN's_level_as_percent_of_HSE06's_gap": 38, "G₀W₀'s_level_above_its_valence_band_eV": 2.0, "as_percent_of_its_gap": 35, "steps": [{"from_charge": 4, "to_charge": 3, "G₀W₀'s_level_with_the_atoms_held_eV": 3.57, "r²SCAN's_relaxation_energy_eV": 1.46, "change_in_a_larger_supercell_eV": 0.03}, {"from_charge": 2, "to_charge": 3, "G₀W₀'s_level_with_the_atoms_held_eV": 0.58, "r²SCAN's_relaxation_energy_eV": 1.25, "change_in_a_larger_supercell_eV": 0.04}]}, "(+2/0)": {"r²SCAN's_level_as_percent_of_HSE06's_gap": 52, "G₀W₀'s_level_above_its_valence_band_eV": 2.85, "as_percent_of_its_gap": 50, "steps": [{"from_charge": 2, "to_charge": 1, "G₀W₀'s_level_with_the_atoms_held_eV": 4.79, "r²SCAN's_relaxation_energy_eV": 1.61, "change_in_a_larger_supercell_eV": -0.03}, {"from_charge": 0, "to_charge": 1, "G₀W₀'s_level_with_the_atoms_held_eV": 1.45, "r²SCAN's_relaxation_energy_eV": 1.1}]}, "(0/−2)": {"r²SCAN's_level_as_percent_of_HSE06's_gap": 76, "G₀W₀'s_level_above_its_valence_band_eV": 4.31, "as_percent_of_its_gap": 75, "steps": [{"from_charge": 0, "to_charge": -1, "G₀W₀'s_level_with_the_atoms_held_eV": 5.6, "r²SCAN's_relaxation_energy_eV": 0.55, "change_in_a_larger_supercell_eV": -0.03}, {"from_charge": -2, "to_charge": -1, "G₀W₀'s_level_with_the_atoms_held_eV": 2.44, "r²SCAN's_relaxation_energy_eV": 1.1, "change_in_a_larger_supercell_eV": 0.06}]}, "(−2/−4)": {"r²SCAN's_level_as_percent_of_HSE06's_gap": 90, "G₀W₀'s_level_above_its_valence_band_eV": 5.16, "as_percent_of_its_gap": 90, "steps": [{"from_charge": -2, "to_charge": -3, "G₀W₀'s_level_with_the_atoms_held_eV": 5.96, "r²SCAN's_relaxation_energy_eV": 0.62, "change_in_a_larger_supercell_eV": 0.03}, {"from_charge": -4, "to_charge": -3, "G₀W₀'s_level_with_the_atoms_held_eV": 4.27, "r²SCAN's_relaxation_energy_eV": 0.58, "change_in_a_larger_supercell_eV": 0.1}]}}}}, "HSE06": {"method": {"name": "HSE06 supercell at one k-point, with the atoms relaxed from where r²SCAN left them after a search in PBEsol, and also from where the other hybrid did, and corrected for its size, with r²SCAN's changes of energy in a larger supercell of 144 atoms", "program": "Our DFT code, after the semilocal runs in VASP 6.6.1, with our own scripts for the search, the relaxations and the size correction", "known_error": "As it's run here, against 9 measured levels of interstitials (all in Si or Ge), this method was 0.13 eV off on average, or 12% of the gap (28% at worst), where guessing mid-gap is 26% off. Any that it didn't find in the gap (2) count as at its edge. That missed our pass mark, since it lacked over a fifth of the levels. It gave no value for 1 more. As it's run here, against 33 measured levels of 4d and 5d metals on a site (21 in Si or Ge), this method was 0.12 eV off on average, or 10% of the gap (32% at worst), and mostly too high, where guessing mid-gap is 26% off. Any that it didn't find in the gap (6) count as at its edge. That passed our mark. The tests of the method as it's run here weren't blind: the calculation, and our rules for which values count, were refined after results on those cases had been seen, though nothing was fitted to them."}, "values": {"host_band_gap_eV": 5.36, "stable_charges": [4, 2, 0, -2, -4], "further_charges_may_be_stable": true, "transition_levels": [{"charges": "+4/+2", "above_valence_band_eV": 2.03, "below_conduction_band_eV": 3.33}, {"charges": "+2/0", "above_valence_band_eV": 2.95, "below_conduction_band_eV": 2.4}, {"charges": "0/-2", "above_valence_band_eV": 4.25, "below_conduction_band_eV": 1.11}, {"charges": "-2/-4", "above_valence_band_eV": 4.91, "below_conduction_band_eV": 0.45}]}}, "DD-RSH-CAM": {"method": {"name": "DD-RSH-CAM supercell at one k-point, with the atoms relaxed from where r²SCAN left them after a search in PBEsol, and also from where the other hybrid did, and corrected for its size, with r²SCAN's changes of energy in a larger supercell of 144 atoms", "program": "Our DFT code, after the semilocal runs in VASP 6.6.1, with our own scripts for the search, the relaxations and the size correction", "known_error": "As it's run here, against 9 measured levels of interstitials (all in Si or Ge), this method was 0.23 eV off on average, or 20% of the gap (54% at worst), and mostly too high, where guessing mid-gap is 26% off. Any that it didn't find in the gap (2) count as at its edge. That missed our pass mark, since it lacked over a fifth of the levels. It gave no value for 1 more. As it's run here, against 31 measured levels of 4d and 5d metals on a site (21 in Si or Ge), this method was 0.17 eV off on average, or 13% of the gap (32% at worst), and mostly too high, where guessing mid-gap is 25% off. Any that it didn't find in the gap (6) count as at its edge. That passed our mark. It gave no value for 2 more. The tests of the method as it's run here weren't blind: the calculation, and our rules for which values count, were refined after results on those cases had been seen, though nothing was fitted to them."}, "values": {"host_band_gap_eV": 6.52, "stable_charges": [4, 2, 0, -2, -4], "further_charges_may_be_stable": true, "transition_levels": [{"charges": "+4/+2", "above_valence_band_eV": 2.72, "below_conduction_band_eV": 3.8}, {"charges": "+2/0", "above_valence_band_eV": 3.75, "below_conduction_band_eV": 2.77}, {"charges": "0/-2", "above_valence_band_eV": 5.11, "below_conduction_band_eV": 1.41}, {"charges": "-2/-4", "above_valence_band_eV": 5.78, "below_conduction_band_eV": 0.74}]}}}, "agreement": "The functionals r²SCAN, HSE06 and DD-RSH-CAM agree that this defect can turn positive (a donor level) or negative (an acceptor level), and that it is stable at a charge of +4, +2, 0, −2 and −4. A level counts here however deep it is, and needn't dope the crystal. Further charges may be stable in each. Of the levels that can be compared, (+2/0) differs most: r²SCAN, HSE06 and DD-RSH-CAM put it 52%, 55% and 58% of the way up their gaps, and differ by 6% of the gap. These results aren't independent: the hybrids start from r²SCAN's structures and spins, or from each other's, and try no other charge, and r²SCAN takes HSE06's band edges.", "formation_energy_from_the_elements_in_mid_gap": {"about": "The guest comes from its element at 0 K, and any atom that it replaces returns to its own, so no compound limits their chemical potentials. The Fermi level is in the middle of HSE06's gap, and each method has its own lowest charge there. The elements have r²SCAN's structures and magnetic orders in each method, but for weak moments and moves worth under 0.05 eV, and any change that r²SCAN found in a larger supercell is added in each. Unless it's noted otherwise, the r²SCAN and rev-vdW-DF2 values are VASP's, shifted by our DFT code's difference from it on single points in r²SCAN. The HSE06 value comes from the same code and supercells as its levels, with no dispersion forces. The rev-vdW-DF2 value comes from single points in VASP on r²SCAN's structures and spins, at each charge within 0.5 eV of the lowest in r²SCAN. HSE06's and rev-vdW-DF2's formation energies haven't been checked against measurements. The charge in mid-gap is +2 in r²SCAN, +2 in HSE06, 0 in rev-vdW-DF2. HSE06's value rests on elemental Pt, and a hybrid is poorly suited to a metal with partly filled d bands.", "r²SCAN": {"program": "VASP, shifted towards our DFT code", "charge": 2, "energy_eV": 4.25}, "HSE06": {"program": "our DFT code", "charge": 2, "energy_eV": 4.06, "by_charge_with_fermi_level_at_valence_band_top_eV": {"+4": -5.37, "+2": -1.3, "0": 4.61, "−2": 13.1, "−4": 22.91}}, "rev-vdW-DF2": {"program": "VASP, shifted towards our DFT code", "charge": 0, "energy_eV": 4.29}, "agreement": {"on_the_sign": "they agree", "spread_eV": 0.23, "spread_as_percent_of_the_mean_size": 5}}, "explaining_quantities": {"about": "These are for the first supercell, and the charges that came out stable, except those whose energy is only an estimate. Each functional relaxes from the last one's structure, and stops once it's predicted to gain under 8 meV more (16 in r²SCAN, after its first step), so distances may be a few hundredths of an Å off its own minimum, or still the last one's. One k-point can split bonds that should be equal, by as much as 6% for a soft centre in a narrow gap, and so a splitting of that size doesn't show a real distortion. A guest's move off its site may be false too. Orbitals are Kohn–Sham ones at the supercell's one k-point, which misses the band edges, and count from that functional's own valence-band top with no correction for the cell's charge, so they aren't transition levels. The nearest atoms needn't all be bonded.", "host_band_edges_on_r²SCAN's_structure_with_the_mean_potentials_aligned": {"r²SCAN": {"valence_band_top_eV": 0.0, "conduction_band_bottom_eV": 4.17}, "HSE06": {"valence_band_top_eV": -0.7, "conduction_band_bottom_eV": 4.59}}, "host_static_permittivity_in_r²SCAN_principal_values": [27.3, 30.3, 32.2], "r²SCAN": {"moments_and_shares": "within VASP's atomic spheres", "by_charge": {"+4": {"no_atom_moved_in_this_functional": true, "nearest_atoms_Å": {"O": [2.0, 2.0, 2.05, 2.05, 2.06, 2.06]}, "largest_move_of_a_host_atom_Å": 0.47, "the_cell's_moment_μB": 0, "highest_filled_orbital": {"eV": -0.24, "percent_on_the_guest": 7}, "lowest_empty_orbital": {"eV": 2.49, "percent_on_the_guest": 55}}, "+2": {"nearest_atoms_Å": {"O": [2.0, 2.0, 2.08, 2.08]}, "largest_move_of_a_host_atom_Å": 0.35, "the_cell's_moment_μB": 0, "highest_filled_orbital": {"eV": 0.83, "percent_on_the_guest": 55}, "lowest_empty_orbital": {"eV": 3.5, "percent_on_the_guest": 56}}, "0": {"no_atom_moved_in_this_functional": true, "nearest_atoms_Å": {"O": [1.99, 2.02, 2.59, 2.61]}, "largest_move_of_a_host_atom_Å": 0.36, "the_cell's_moment_μB": 0, "highest_filled_orbital": {"eV": 1.3, "percent_on_the_guest": 50}, "lowest_empty_orbital": {"eV": 4.15, "percent_on_the_guest": 7}}, "-2": {"nearest_atoms_Å": {"O": [2.3, 2.42, 2.47, 2.73], "Hf": [2.52, 2.67], "Zr": [2.53]}, "largest_move_of_a_host_atom_Å": 1.15, "the_cell's_moment_μB": 0, "highest_filled_orbital": {"eV": 1.91, "percent_on_the_guest": 31}, "lowest_empty_orbital": {"eV": 4.29, "percent_on_the_guest": 4}}, "-4": {"nearest_atoms_Å": {"O": [2.27, 2.43], "Hf": [2.51, 2.65], "Zr": [2.57, 2.67]}, "largest_move_of_a_host_atom_Å": 1.08, "the_cell's_moment_μB": 0, "highest_filled_orbital": {"eV": 3.33, "percent_on_the_guest": 16}, "lowest_empty_orbital": {"eV": 4.23, "percent_on_the_guest": 9}}}}, "HSE06": {"moments_and_shares": "Hirshfeld's and Voronoi's, in our DFT code", "by_charge": {"+4": {"nearest_atoms_Å": {"O": [1.97, 1.98, 2.03, 2.03, 2.03, 2.03]}, "largest_move_of_a_host_atom_Å": 0.44, "the_cell's_moment_μB": 0, "highest_filled_orbital": {"eV": -0.25, "percent_on_the_guest": 4}, "lowest_empty_orbital": {"eV": 3.99, "percent_on_the_guest": 44}}, "+2": {"nearest_atoms_Å": {"O": [1.99, 1.99, 2.06, 2.06]}, "largest_move_of_a_host_atom_Å": 0.34, "the_cell's_moment_μB": 0, "highest_filled_orbital": {"eV": 0.93, "percent_on_the_guest": 46}, "lowest_empty_orbital": {"eV": 5.07, "percent_on_the_guest": 43}}, "0": {"nearest_atoms_Å": {"O": [1.98, 2.01, 2.59, 2.61]}, "largest_move_of_a_host_atom_Å": 0.36, "the_cell's_moment_μB": 0, "highest_filled_orbital": {"eV": 1.71, "percent_on_the_guest": 44}, "lowest_empty_orbital": {"eV": 5.3, "percent_on_the_guest": 6}}, "-2": {"nearest_atoms_Å": {"O": [2.27, 2.38, 2.46, 2.75], "Hf": [2.53, 2.66], "Zr": [2.53]}, "largest_move_of_a_host_atom_Å": 1.15, "the_cell's_moment_μB": 0, "highest_filled_orbital": {"eV": 2.49, "percent_on_the_guest": 28}, "lowest_empty_orbital": {"eV": 5.43, "percent_on_the_guest": 4}}, "-4": {"nearest_atoms_Å": {"O": [2.27, 2.42], "Hf": [2.51, 2.69], "Zr": [2.54, 2.66]}, "largest_move_of_a_host_atom_Å": 1.13, "the_cell's_moment_μB": 0, "highest_filled_orbital": {"eV": 3.88, "percent_on_the_guest": 17}, "lowest_empty_orbital": {"eV": 5.42, "percent_on_the_guest": 4}}}}, "DD-RSH-CAM": {"moments_and_shares": "Hirshfeld's and Voronoi's, in our DFT code", "by_charge": {"+4": {"nearest_atoms_Å": {"O": [1.97, 1.97, 2.03, 2.03, 2.03, 2.03]}, "largest_move_of_a_host_atom_Å": 0.43, "the_cell's_moment_μB": 0, "highest_filled_orbital": {"eV": -0.26, "percent_on_the_guest": 2}, "lowest_empty_orbital": {"eV": 5.29, "percent_on_the_guest": 44}}, "+2": {"nearest_atoms_Å": {"O": [1.98, 1.98, 2.06, 2.06]}, "largest_move_of_a_host_atom_Å": 0.34, "the_cell's_moment_μB": 0, "highest_filled_orbital": {"eV": 0.99, "percent_on_the_guest": 46}, "lowest_empty_orbital": {"eV": 6.42, "percent_on_the_guest": 38}}, "0": {"nearest_atoms_Å": {"O": [1.97, 2.0, 2.6], "Hf": [2.61]}, "largest_move_of_a_host_atom_Å": 0.34, "the_cell's_moment_μB": 0, "highest_filled_orbital": {"eV": 1.99, "percent_on_the_guest": 47}, "lowest_empty_orbital": {"eV": 6.45, "percent_on_the_guest": 7}}, "-2": {"nearest_atoms_Å": {"O": [2.28, 2.38, 2.45, 2.75], "Hf": [2.52, 2.67], "Zr": [2.53]}, "largest_move_of_a_host_atom_Å": 1.18, "the_cell's_moment_μB": 0, "highest_filled_orbital": {"eV": 2.98, "percent_on_the_guest": 30}, "lowest_empty_orbital": {"eV": 6.6, "percent_on_the_guest": 3}}, "-4": {"nearest_atoms_Å": {"O": [2.26, 2.43], "Hf": [2.52, 2.7], "Zr": [2.53, 2.67]}, "largest_move_of_a_host_atom_Å": 1.14, "the_cell's_moment_μB": 0, "highest_filled_orbital": {"eV": 4.42, "percent_on_the_guest": 17}, "lowest_empty_orbital": {"eV": 6.58, "percent_on_the_guest": 4}}}}}, "structure": {"host": {"relaxed_in": "r²SCAN", "relaxed_by": "our DFT code", "cell": {"a": 6.855, "b": 6.871, "c": 3.238}, "sites": [["Hf", "2a", 0, 0, 0], ["Zr", "2c", 0.5, 0, 0.5], ["O", "4g", 0.3043, 0, 0], ["O", "4j", 0, 0.1935, 0.5]], "starting_structure": "a calculated one from the Materials Project"}, "defect_in_r²SCAN": {"supercell_vectors_Å": [[6.855, -6.871, 0.0], [-6.855, -6.871, 0.0], [0.0, 0.0, -9.715]], "the_16_nearest_atoms_from_the_guest_by_charge_Å": {"+4": [["O", 1.96, -0.39, 0.0], ["O", -1.96, 0.39, 0.0], ["O", 0.38, 1.49, -1.36], ["O", -0.38, -1.49, 1.36], ["O", 0.38, 1.49, 1.37], ["O", -0.38, -1.49, -1.37], ["Zr", -2.14, -1.9, 0.0], ["Zr", 2.14, 1.9, 0.0], ["Hf", 1.81, -1.84, 1.66], ["Hf", -1.81, 1.84, 1.66], ["Hf", 1.81, -1.84, -1.67], ["Hf", -1.81, 1.84, -1.66], ["O", 1.69, -3.05, 0.0], ["O", -1.69, 3.06, 0.0], ["O", 1.7, -0.43, 3.2], ["O", 1.7, -0.43, -3.2]], "+2": [["O", 1.97, -0.38, 0.02], ["O", -1.97, 0.38, -0.02], ["O", 0.35, 1.51, 1.39], ["O", -0.35, -1.52, -1.38], ["O", 0.43, 2.01, -1.67], ["O", -0.44, -2.01, 1.68], ["Zr", 1.99, 1.91, -0.09], ["Zr", -1.99, -1.92, 0.09], ["Hf", 1.68, -1.83, 1.66], ["Hf", -1.68, 1.82, -1.66], ["Hf", 1.81, -1.78, -1.66], ["Hf", -1.81, 1.78, 1.66], ["O", -1.71, 3.03, 0.02], ["O", 1.7, -3.04, -0.02], ["O", -1.66, 0.41, -3.19], ["O", 1.66, -0.41, 3.2]], "0": [["O", 0.32, 1.96, -0.08], ["O", -0.34, -1.99, -0.09], ["O", -2.04, 0.33, 1.56], ["O", 2.03, -0.53, 1.56], ["Hf", -1.92, 1.77, -0.15], ["Hf", 1.88, -1.9, -0.15], ["O", -2.06, 0.34, -1.84], ["O", 2.03, -0.54, -1.84], ["Zr", 1.76, 1.6, 1.53], ["Zr", 1.69, 1.55, -1.74], ["Zr", -1.8, -1.78, 1.54], ["Zr", -1.75, -1.74, -1.76], ["O", 3.03, 1.62, -0.13], ["O", 0.32, 1.58, 3.07], ["O", -0.35, -1.76, 3.06], ["O", -3.05, -1.81, -0.13]], "-2": [["O", -2.01, 0.13, 1.11], ["O", -0.44, -2.28, -0.67], ["O", 2.08, -0.71, 1.14], ["Hf", -1.77, 1.67, -0.66], ["Zr", 1.73, 1.53, 1.02], ["Hf", 1.71, -1.94, -0.64], ["O", 0.64, 2.58, -0.63], ["Zr", -1.84, -2.0, 1.01], ["O", -1.91, 0.17, -2.28], ["Zr", 1.6, 1.41, -2.11], ["O", 1.93, -0.69, -2.34], ["O", 0.35, 1.53, 2.69], ["O", -0.36, -1.98, 2.56], ["Zr", -1.8, -1.94, -2.23], ["Hf", -1.71, 1.49, 2.62], ["O", 3.09, 1.45, -0.61]], "-4": [["O", 0.32, 2.16, -0.6], ["O", -2.08, 0.49, 1.16], ["Hf", 1.6, -1.83, -0.62], ["Zr", -1.68, -1.68, 0.99], ["Hf", -1.83, 1.81, -0.65], ["Zr", 1.84, 1.64, 1.04], ["O", -0.62, -2.77, -0.63], ["O", 2.63, -0.58, 1.11], ["O", 1.89, -0.45, -2.34], ["Zr", 1.62, 1.6, -2.14], ["Zr", -1.69, -1.62, -2.08], ["O", -2.1, 0.49, -2.32], ["O", 0.31, 1.76, 2.63], ["O", -0.43, -1.8, 2.76], ["Hf", 1.62, -1.67, 2.58], ["O", 3.05, 1.8, -0.63]]}}}, "notes": {"on all the methods": ["Charges from +4 to −4 were calculated, in a supercell of 72 atoms whose images lie 9.7 Å apart. There, at one mean-value k-point, away from Γ, VASP relaxed 256 defect structures with PBEsol, and then, with r²SCAN, the best at each charge that the defect held. A relaxation stops, often at its first step in the second functional, once it is predicted to gain under 4 meV more in the first or 8 meV in the second (16 after its first step), and that gain is counted. One that runs out of steps may have up to 50 meV left. The size correction (after Kumagai and Oba) uses a static permittivity of 27 to 32 by axis. Of the structures in PBEsol, 184 began from random places, at charges of +4, +3, +2, +1, 0, −2, −3 and −4, and three of these came to no usable end. An earlier best structure at each such charge was also relaxed further in PBEsol, towards a tolerance of 0.2 meV. Where PBEsol left other forms near the best there, the lowest few were relaxed in r²SCAN too. Last, 16 in PBEsol began from the best structure of a nearby charge. That stage, with its finds carried to nearby charges, lowered the first supercell's own state by 0.05 eV at +2 and 0.08 eV at −4. Since the first supercell's size can decide between close structures, six more of them, at charges of +2, 0, −2, −3 and −4, were relaxed in r²SCAN in a larger one too. No clearly lower state came of that.", "No charge more positive than +4 was calculated, though it may reach one, so a level may be missing, and the formation energy too high.", "Only its likeliest places and some random ones were calculated, so a lower one may have been missed.", "A guest that takes a host atom's site, and leaves that atom between the others, can count as this defect too, but the search often misses such forms. The values aren't compared with those of the two as separate defects, which may cost less.", "Only the nearest neighbours are listed, so longer bonds may be left out.", "Every value leaves out spin–orbit coupling, which in r²SCAN hardly changes the host's gap. It is strong in the 5d shell of Pt, so any level or spin that involves that shell is less sure.", "The host was relaxed with its symmetry kept. On a coarser k-mesh that both codes took, VASP's gap with the supercell's PAW files differs from our DFT code's in HSE06 by −0.014 eV (−0.3%), and in DD-RSH-CAM by −0.007 eV (−0.1%).", "DD-RSH-CAM's share of exact exchange comes from the electronic permittivity in r²SCAN, and wasn't made self-consistent. Fitted to the screening in the random-phase approximation on r²SCAN's bands, its inverse range is 1.44 Å⁻¹.", "The search can still miss a lower structure. In 91 settled defects of a random sample, twelve further random starting structures at each charge that they held lowered the least energy at some Fermi level by over 0.1 eV in 11, in r²SCAN's first supercell. The median of those falls was 0.4 eV (17% of the gap), and the largest 1.9 eV. Counting unstable charges too, 27 of 424 states fell by over 0.1 eV. This record's search had one more round than was tested there, and how often that still misses a structure wasn't measured.", "At a charge of +2 and −4, the search's last stage replaced its earlier state, for a gain of under 0.5 eV. That earlier state could still be the lower in a larger supercell or a hybrid.", "To scale any error here, 0.1 eV is 1.9% of this crystal's gap in HSE06. The tests and other runs of ours that the methods' notes cite mostly used earlier builds of the programs."], "on r²SCAN": ["Aligned by the mean electrostatic potential, HSE06's valence-band top lies 0.70 eV below r²SCAN's, and its conduction-band bottom 0.42 eV above r²SCAN's, whose gap is 4.17 eV with the supercell's settings. Unless it is said below, a deep level stays put while those edges move, so its depth changes by that edge's shift.", "With r²SCAN, VASP also relaxed the states that are stable or nearly so in a larger supercell, of 144 atoms whose images lie 13.7 Å apart, and corrected them likewise. That changed their energies by −0.01 eV at +4, +0.02 eV at +3, +0.06 eV at +2, +0.02 eV at +1, +0.03 eV at 0, 0.00 eV at −1, +0.06 eV at −2, +0.09 eV at −3 and +0.19 eV at −4. The results include those changes, while the structures and the relaxation that follows a capture are the first cell's. Any other charge takes the change of the nearest one that was repeated. Counting from the valence-band top, the first cell alone gave (+4/+2) at 1.96 eV; (+2/0) at 2.79 eV; (0/−2) at 4.02 eV; (−2/−4) at 4.72 eV.", "The level (+4/+2) takes more than one electron at once (negative U), and there the charge +3 lies 0.12 eV higher. The level (+2/0) takes more than one electron at once (negative U), and there the charge +1 lies 0.28 eV higher. The level (0/−2) takes more than one electron at once (negative U), and there the charge −1 lies 0.58 eV higher. The level (−2/−4) takes more than one electron at once, but there the charge −3 lies 0.07 eV higher, so near that a negative U isn't shown.", "At a charge of +4, it has 6 O at 2.00 to 2.06 Å. At a charge of +2, it has 4 O at 2.00 to 2.08 Å. At a charge of 0, it has 2 O at 1.99 to 2.02 Å. At a charge of −2, it has 4 O at 2.30 to 2.73 Å, 2 Hf at 2.52 to 2.67 Å and 1 Zr at 2.53 Å, and one O atom has moved 1.2 Å away from it. At a charge of −4, it has 2 O at 2.27 to 2.43 Å, 2 Hf at 2.51 to 2.65 Å and 2 Zr at 2.57 to 2.67 Å, and 2 O atoms have moved 1.0 to 1.1 Å away from it.", "At a charge of +1 the defect can capture an electron from the conduction-band bottom, which frees 2.81 eV. The atoms then move, by 4.2 amu^½ Å in mass-weighted distance, and give 1.51 eV to phonons, so the emission peaks at 1.30 eV. Of that relaxation, 0.35 eV is the correction for the cell's size, mostly for the ions' polarisation beyond it. The motion and its forces are only those within the cell. By the forces that set off that motion, the phonons' mean energy is 53 meV, and so the Huang–Rhys factor is 28. That makes the band 0.67 eV wide at half its height in the cold, and 0.76 eV at 300 K. The two states' parabolas cross 0.28 eV up, which is the classical barrier to capture without light. Any error in HSE06's gap passes into these energies. This capture is at the level (+1/0), 2.49 eV above the valence-band top and 2.81 eV below the conduction-band bottom. That isn't among the levels above, since the state at a charge of +1 misses being stable by 0.28 eV where it comes nearest. In that state, with one unpaired electron and 58% of the atoms' spin on one Pt, it has 4 O at 2.02 to 2.40 Å. Stiff modes rule the phonons' mean energy, so the Huang–Rhys factor is a lower bound. This isn't the light of a transition within Pt's own d or f shells, which wasn't calculated. The electron is taken from its band's edge, though by this method it first traps itself in this crystal, by 0.37 eV, which would lower the zero-phonon line by as much. In our tests of an earlier version of this method in GaN, emission peaks were 0.15 to 0.9 eV too low, or 4 to 26% of its gap.", "Where Pt has a partly filled d or f shell, its levels are less sure, since r²SCAN misplaces such a shell. The search stops at a charge of −4, though the defect may have room for more electrons. So a level may be missing, and the formation energy too high where the Fermi level is high.", "With the Fermi level less than 1.26 eV above the valence-band top its energy is below zero, so it would form until it had pushed the Fermi level back.", "The size correction reaches 2.1 eV in the first supercell, so the energy at a charge of +4 is less sure. By this method, the last electron at a charge of −4 is bound hardly more deeply, if at all, than one that traps itself in the perfect crystal, which gains 0.37 eV with its self-interaction avoided. So it may belong or pass to the host, and that charge may not be stable. HSE06 often makes so wide a gap too narrow, by a few tenths of an eV or, in the widest, by over 2 eV, so levels may lie further from one edge or both than is given, and one just inside the true gap may be missed. The edges' error also passes into the formation energies of charged states, and of those with a shallow or localised carrier.", "The chemical potentials rest on energies at 0 K in r²SCAN, by our DFT code, of the elements, the host and any competing phases, each relaxed within its symmetry and searched for lower magnetic states in small cells. Those phases were picked from lists of known and predicted crystals by earlier calculations and learned potentials' estimates, so one may have been missed. Unmeasured cells that seem to be only the host with a little of the guest weren't counted."], "on HSE06": ["Our DFT code then relaxed the perfect cell and eleven of the defect's structures in HSE06, on the same lattice. The perfect cell's atoms moved by up to 0.01 Å, which gained 0.09 eV, and the defect's structures were given the same moves beforehand. The valence-band top and the gap of 5.36 eV are HSE06's by our DFT code for the crystal's own cell, whose atoms were relaxed likewise, but on a k-mesh and with its symmetry kept. That widened the gap by 0.06 eV.", "At each structure's end our DFT code searched for a lower electronic state, with the net spin free. The atoms were held in that search, so it can miss a state that is lower only once they have moved. For the states that count it found none more than 0.03 eV lower.", "At a charge of −3 the defect was also relaxed from the structure and spin that it has in DD-RSH-CAM, which gave no clearly lower state that it holds tightly.", "With r²SCAN, VASP also relaxed the states that are stable or nearly so in a larger supercell, of 144 atoms whose images lie 13.7 Å apart, and corrected them likewise. That changed their energies by −0.01 eV at +4, +0.02 eV at +3, +0.06 eV at +2, +0.02 eV at +1, +0.03 eV at 0, 0.00 eV at −1, +0.06 eV at −2, +0.09 eV at −3 and +0.19 eV at −4. HSE06 wasn't run in that cell, and its energies at those charges are given the same changes. Any other charge takes the change of the nearest one that was repeated.", "As the Fermi level rises through the gap, the defect's charge goes from +4 to +2, then 0, then −2, then −4. (+4/+2) lies 2.03 eV above the valence-band top and 3.33 eV below the conduction-band bottom. It takes more than one electron at once (negative U), and there the charge +3 lies 0.15 eV higher. (+2/0) lies 2.95 eV above the valence-band top and 2.40 eV below the conduction-band bottom. It takes more than one electron at once (negative U), and there the charge +1 lies 0.29 eV higher. (0/−2) lies 4.25 eV above the valence-band top and 1.11 eV below the conduction-band bottom. It takes more than one electron at once (negative U), and there the charge −1 lies 0.55 eV higher. (−2/−4) lies 4.91 eV above the valence-band top and 0.45 eV below the conduction-band bottom. It takes more than one electron at once (negative U), and there the charge −3 lies 0.20 eV higher.", "Counting from the valence-band top, the study from r²SCAN's energies, in HSE06's gap of 5.30 eV on r²SCAN's structure, has (+4/+2) at 2.00 eV; (+2/0) at 2.77 eV; (0/−2) at 4.04 eV; (−2/−4) at 4.79 eV.", "At a charge of +4, it has 6 O at 1.97 to 2.03 Å. At a charge of +2, it has 4 O at 1.99 to 2.06 Å. At a charge of 0, it has 2 O at 1.98 to 2.01 Å. At a charge of −2, it has 4 O at 2.27 to 2.75 Å, 2 Hf at 2.53 to 2.66 Å and 1 Zr at 2.53 Å, and one O atom has moved 1.2 Å away from it. At a charge of −4, it has 2 O at 2.27 to 2.42 Å, 2 Hf at 2.51 to 2.69 Å and 2 Zr at 2.54 to 2.66 Å, and 2 O atoms have moved 1.1 Å away from it.", "The defect's own relaxation in HSE06 gained 0.04 eV at +4, 0.03 eV at +3, 0.02 eV at +2, 0.01 eV at +1, 0.01 eV at 0, 0.01 eV at −1, 0.01 eV at −2, 0.03 eV at −3 and 0.07 eV at −4.", "The following capture's numbers are only for information, and aren't settled, since one of its two states isn't counted as stable. At a charge of +1 the defect can capture an electron from the conduction-band bottom, which frees 2.70 eV. The atoms then move, by 4.3 amu^½ Å in mass-weighted distance, and give 1.69 eV to phonons, so the emission peaks at 1.00 eV. Of that relaxation, 0.36 eV is the correction for the cell's size, mostly for the ions' polarisation beyond it. The motion and its forces are only those within the cell. By the forces that set off that motion, the phonons' mean energy is 56 meV, and so the Huang–Rhys factor is 30. That makes the band 0.73 eV wide at half its height in the cold, and 0.81 eV at 300 K. The two states' parabolas cross 0.15 eV up, which is the classical barrier to capture without light. Any error in HSE06's gap passes into these energies. This capture is at the level (+1/0), 2.66 eV above the valence-band top and 2.70 eV below the conduction-band bottom. That isn't among the levels above, since the state at a charge of +1 misses being stable by 0.29 eV where it comes nearest. In that state, with one unpaired electron and 58% of the atoms' spin on one Pt, it has 4 O at 2.01 to 2.39 Å.", "Where Pt has a partly filled d or f shell, its levels are less sure, since its starting structures and spins come from semilocal functionals, and a hybrid too can misplace such a shell. The search stops at a charge of −4, though the defect may have room for more electrons. So a level may be missing where the Fermi level is high.", "In the study in r²SCAN, the last electron at a charge of −4 is bound hardly more deeply, if at all, than one that traps itself in the perfect crystal, which gains 0.37 eV with its self-interaction avoided. So it may belong or pass to the host, and that charge may not be stable. HSE06 often makes so wide a gap too narrow, by a few tenths of an eV or, in the widest, by over 2 eV, so levels may lie further from one edge or both than is given, and one just inside the true gap may be missed."], "on DD-RSH-CAM": ["Our DFT code then relaxed the perfect cell and eleven of the defect's structures in DD-RSH-CAM, on the same lattice. The perfect cell's atoms moved by up to 0.02 Å, which gained 0.13 eV, and the defect's structures were given the same moves beforehand. The valence-band top and the gap of 6.52 eV are DD-RSH-CAM's by our DFT code for the crystal's own cell, whose atoms were relaxed likewise, but on a k-mesh and with its symmetry kept. That widened the gap by 0.09 eV. DD-RSH-CAM's share of exact exchange falls from 100% at short range to 22% at long range, which is the inverse of the crystal's electronic permittivity, and is half way between at 0.3 Å. Where a band edge is made of d levels whose shell isn't full, DD-RSH-CAM's gap can be far too wide: by 1 to 3 eV in the monoxides from MnO to NiO (Liu et al., 2020, J. Phys.: Condens. Matter 32, 015502). In our tests it is 0.7 eV too wide in TiO₂, whose shell is empty, and in LiCoO₂, whose cobalt has no moment, it is 6.5 eV where HSE06 gives 4.2.", "At each structure's end our DFT code searched for a lower electronic state, with the net spin free. The atoms were held in that search, so it can miss a state that is lower only once they have moved. For the states that count it found none more than 0.03 eV lower.", "At a charge of −3 the defect was also relaxed from the structure and spin that it has in HSE06, which gave no clearly lower state that it holds tightly.", "With r²SCAN, VASP also relaxed the states that are stable or nearly so in a larger supercell, of 144 atoms whose images lie 13.7 Å apart, and corrected them likewise. That changed their energies by −0.01 eV at +4, +0.02 eV at +3, +0.06 eV at +2, +0.02 eV at +1, +0.03 eV at 0, 0.00 eV at −1, +0.06 eV at −2, +0.09 eV at −3 and +0.19 eV at −4. DD-RSH-CAM wasn't run in that cell, and its energies at those charges are given the same changes. Any other charge takes the change of the nearest one that was repeated.", "As the Fermi level rises through the gap, the defect's charge goes from +4 to +2, then 0, then −2, then −4. (+4/+2) lies 2.72 eV above the valence-band top and 3.80 eV below the conduction-band bottom. It takes more than one electron at once, but there the charge +3 lies 0.09 eV higher, so near that a negative U isn't shown. (+2/0) lies 3.75 eV above the valence-band top and 2.77 eV below the conduction-band bottom. It takes more than one electron at once (negative U), and there the charge +1 lies 0.22 eV higher. (0/−2) lies 5.11 eV above the valence-band top and 1.41 eV below the conduction-band bottom. It takes more than one electron at once (negative U), and there the charge −1 lies 0.57 eV higher. (−2/−4) lies 5.78 eV above the valence-band top and 0.74 eV below the conduction-band bottom. It takes more than one electron at once (negative U), and there the charge −3 lies 0.18 eV higher.", "Counting from the valence-band top, the study from r²SCAN's energies, in HSE06's gap of 5.3 eV, has (+4/+2) at 2.00 eV; (+2/0) at 2.77 eV; (0/−2) at 4.04 eV; (−2/−4) at 4.79 eV. That puts (+4/+2) 3.30 eV, (+2/0) 2.53 eV, (0/−2) 1.26 eV and (−2/−4) 0.51 eV below HSE06's conduction-band bottom.", "At a charge of +4, it has 6 O at 1.97 to 2.03 Å. At a charge of +2, it has 4 O at 1.98 to 2.06 Å. At a charge of 0, it has 2 O at 1.97 to 2.00 Å. At a charge of −2, it has 4 O at 2.28 to 2.75 Å, 2 Hf at 2.52 to 2.67 Å and 1 Zr at 2.53 Å, and one O atom has moved 1.2 Å away from it. At a charge of −4, it has 2 O at 2.26 to 2.43 Å, 2 Hf at 2.52 to 2.70 Å and 2 Zr at 2.53 to 2.67 Å, and 2 O atoms have moved 1.1 Å away from it.", "The defect's own relaxation in DD-RSH-CAM gained 0.13 eV at +4, 0.08 eV at +3, 0.06 eV at +2, 0.04 eV at +1, 0.03 eV at 0, 0.03 eV at −1, 0.05 eV at −2, 0.11 eV at −3 and 0.15 eV at −4.", "The following capture's numbers are only for information, and aren't settled, since one of its two states isn't counted as stable. At a charge of 0 the defect can capture a hole from the valence-band top, which frees 3.52 eV. The atoms then move, by 4.0 amu^½ Å in mass-weighted distance, and give 1.34 eV to phonons, so the emission peaks at 2.18 eV. Of that relaxation, 0.37 eV is the correction for the cell's size, mostly for the ions' polarisation beyond it. The motion and its forces are only those within the cell. By the forces that set off that motion, the phonons' mean energy is 50 meV, and so the Huang–Rhys factor is 27. That makes the band 0.61 eV wide at half its height in the cold, and 0.71 eV at 300 K. The two states' parabolas cross 0.88 eV up, which is the classical barrier to capture without light. Any error in DD-RSH-CAM's gap passes into these energies. This capture is at the level (+1/0), 3.52 eV above the valence-band top and 3.00 eV below the conduction-band bottom. That isn't among the levels above, since the state at a charge of +1 misses being stable by 0.22 eV where it comes nearest. In that state, with one unpaired electron and 60% of the atoms' spin on one Pt, it has 4 O at 2.01 to 2.38 Å.", "Where Pt has a partly filled d or f shell, its levels are less sure, since its starting structures and spins come from semilocal functionals, and a hybrid too can misplace such a shell. The search stops at a charge of −4, though the defect may have room for more electrons. So a level may be missing where the Fermi level is high.", "In the study in r²SCAN, the last electron at a charge of −4 is bound hardly more deeply, if at all, than one that traps itself in the perfect crystal, which gains 0.37 eV with its self-interaction avoided. So it may belong or pass to the host, and that charge may not be stable."]}, "run_times": ["HSE06 single point, with a search for lower states, in our DFT code, 2 runs (72 to 73 atoms): 209 to 493 s each on 8 vCPUs (AMD EPYC).", "HSE06 relaxation, with a search for lower states, in our DFT code, 13 runs (72 to 73 atoms): 308 to 4,512 s each on 8 vCPUs (AMD EPYC, Intel Xeon).", "HSE06 band edges of the host in our DFT code (6 atoms): 9 s on 16 vCPUs (AMD EPYC).", "HSE06 relaxation of the host's own cell in our DFT code (6 atoms): 38 s on 8 vCPUs (Intel Xeon).", "HSE06 band edges of the host in our DFT code (6 atoms): 15 s on 8 vCPUs (AMD EPYC).", "DD-RSH-CAM single point, with a search for lower states, in our DFT code, 2 runs (72 to 73 atoms): 762 to 3,151 s each on 8 vCPUs (AMD EPYC, Intel Xeon).", "DD-RSH-CAM relaxation, with a search for lower states, in our DFT code, 13 runs (72 to 73 atoms): 475 to 6,231 s each on 8 vCPUs (AMD EPYC, Intel Xeon).", "DD-RSH-CAM band edges of the host in our DFT code (6 atoms): 15 s on 16 vCPUs (AMD EPYC).", "DD-RSH-CAM relaxation of the host's own cell in our DFT code (6 atoms): 37 s on 8 vCPUs (AMD EPYC).", "DD-RSH-CAM band edges of the host in our DFT code (6 atoms): 45 s on 8 vCPUs (Intel Xeon).", "HSE06 single point of a reference in our DFT code (1 atoms): 17 s on 8 vCPUs (AMD EPYC).", "r²SCAN single point, with a search for lower states, in our DFT code, 6 runs (72 to 73 atoms): 70 to 155 s each on 8 vCPUs (AMD EPYC, Intel Xeon).", "r²SCAN single point of a reference in our DFT code (1 atoms): 3 s on 8 vCPUs (AMD EPYC).", "G₀W₀ of the host in our DFT code (6 atoms): 9 s on 16 vCPUs (AMD EPYC).", "G₀W₀ of a doped supercell in our DFT code, 5 runs (73 atoms): 69 to 104 s each on 16 vCPUs (AMD EPYC)."]}